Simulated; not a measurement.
{"formula": "PaS3", "space_group": "P2_1/m", "property": "electric field gradients and quadrupole couplings", "method": {"name": "r²SCAN+rVV10", "program": "dft", "known_error": "In our tests on 74 crystals, none a known magnet or with a U, 83 quadrupole couplings lay typically 10% from the measured ones, but small ones can be far off, and in four salts with nearly degenerate d orbitals Fe's Mössbauer splittings were mostly 1.6 to 3 times too large."}, "notes": ["The gradients are for atoms at rest. Vzz is the tensor's principal value of largest size. A coupling is the size of eQVzz/h, for the isotope's tabulated quadrupole moment Q (Stone, IAEA, INDC(NDS)-0833, 2021). A site's number counts its element's sites in the structure's order.", "Spin–orbit coupling is left out, which can move the gradients at and beside Pa. In our tests it moved some heavy elements' by next to nothing, and Bi's in Bi₂Se₃ by over half.", "The gradients are those of the magnetic state, whose order, uneven filling of the orbitals or slight distortion can give a site a gradient or an asymmetry that the structure's symmetry forbids. Where it makes a site's atoms differ, the largest is given. An NQR line leaves out the hyperfine field of that order, which would split it.", "The remaining notes are on the crystal's structure and ground state.", "Few compounds of Pa have been made, so a missing competing phase is likelier than usual.", "A partly filled 5f shell has several states in r²SCAN, and a calculation can end in one that is up to 0.1 eV per atom above the lowest, with another gap and another ranking of the magnetic orders.", "r²SCAN+rVV10 can give a metal moments that are too large, or that the real one lacks, and can choose the wrong order."], "caution": "Some of these results are doubtful; see the notes after them.", "values": {"sites": {"Pa1": {"Vzz_1e21_V_per_m2": null}, "Pa2": {"Vzz_1e21_V_per_m2": null}, "Pa3": {"Vzz_1e21_V_per_m2": null}, "S1": {"Vzz_1e21_V_per_m2": 2.0, "asymmetry": 0.52, "Vzz_axis": "towards a neighbouring Pa", "isotope": "33S", "quadrupole_coupling_size_MHz": 3.35, "highest_NQR_line_MHz": 1.75}, "S2": {"Vzz_1e21_V_per_m2": -2.7, "asymmetry": 0.6, "Vzz_axis": "at 26° to its shortest bond (to Pa)", "isotope": "33S", "quadrupole_coupling_size_MHz": 4.52, "highest_NQR_line_MHz": 2.39}, "S3": {"Vzz_1e21_V_per_m2": 2.39, "asymmetry": 0.41, "Vzz_axis": "along c", "isotope": "33S", "quadrupole_coupling_size_MHz": 4.02, "highest_NQR_line_MHz": 2.06}, "S4": {"Vzz_1e21_V_per_m2": 1.21, "asymmetry": 0.58, "Vzz_axis": "at 49° to its shortest bond (to Pa)", "isotope": "33S", "quadrupole_coupling_size_MHz": 2.02, "highest_NQR_line_MHz": 1.07}, "S5": {"Vzz_1e21_V_per_m2": -2.39, "asymmetry": 0.01, "Vzz_axis": "at 36° to its shortest bond (to Pa)", "isotope": "33S", "quadrupole_coupling_size_MHz": 4.0, "highest_NQR_line_MHz": 2.0}, "S6": {"Vzz_1e21_V_per_m2": 23.6, "asymmetry": 0.0, "Vzz_axis": "towards a neighbouring S", "isotope": "33S", "quadrupole_coupling_size_MHz": 39.7, "highest_NQR_line_MHz": 19.8}, "S7": {"Vzz_1e21_V_per_m2": 22.9, "asymmetry": 0.06, "Vzz_axis": "towards a neighbouring S", "isotope": "33S", "quadrupole_coupling_size_MHz": 38.5, "highest_NQR_line_MHz": 19.3}, "S8": {"Vzz_1e21_V_per_m2": 22.4, "asymmetry": 0.07, "Vzz_axis": "along c (towards a neighbouring S)", "isotope": "33S", "quadrupole_coupling_size_MHz": 37.6, "highest_NQR_line_MHz": 18.8}, "S9": {"Vzz_1e21_V_per_m2": 21.8, "asymmetry": 0.03, "Vzz_axis": "towards a neighbouring S", "isotope": "33S", "quadrupole_coupling_size_MHz": 36.5, "highest_NQR_line_MHz": 18.3}}}, "structure": {"cell": {"a": 9.622, "b": 3.882, "c": 15.374, "beta": 104.58}, "sites": [["Pa", "2e", 0.0048, 0.25, 0.3755], ["Pa", "2e", 0.3361, 0.25, 0.0469], ["Pa", "2e", 0.425, 0.25, 0.6929], ["S", "2e", 0.1409, 0.25, 0.5588], ["S", "2e", 0.3752, 0.25, 0.227], ["S", "2e", 0.4623, 0.25, 0.9017], ["S", "2e", 0.5678, 0.25, 0.4213], ["S", "2e", 0.743, 0.25, 0.2554], ["S", "2e", 0.7849, 0.25, 0.6185], ["S", "2e", 0.8216, 0.25, 0.0642], ["S", "2e", 0.8564, 0.25, 0.9355], ["S", "2e", 0.9433, 0.25, 0.7396]], "relaxed_in": "r²SCAN+rVV10", "starting_structure": "a guess, made by putting other elements into another crystal's structure, and relaxing or resizing it with learned potentials"}, "ground_state": {"method": "r²SCAN+rVV10", "program": "dft", "energy_above_hull_meV_per_atom": 4, "magnetic_order": "ferromagnetic", "kind_of_order_is_decided_in_this_method": false}, "notes_on_the_results": {"notes": ["In 10²¹ V/m², Vzz comes out as −11.7 (asymmetry 0.98) at Pa1, +15.7 (asymmetry 0.49) at Pa2 and −50.0 (asymmetry 0.29) at Pa3. That isn't given as a value, since the f shell may be partly filled, and this calculation can't be relied on for which of its orbitals are filled.", "By Löwdin's projections, S6's p orbital along the axis of Vzz holds 1.02 electrons, and the two across it 1.57 each on average; S7's p orbital along the axis of Vzz holds 1.04 electrons, and the two across it 1.58 each on average; S8's p orbital along the axis of Vzz holds 1.05 electrons, and the two across it 1.57 each on average. These counts move charge from anions to cations, so they compare only between sites with like neighbours, and to about 0.03 electron. In our tests such counts followed large changes of a gradient, but not always those of about 10%.", "Where the asymmetry is near 1, Vzz's sign and axis say little.", "The remaining notes are on the crystal's structure and ground state.", "The ground state's moments on protactinium are the spins alone, without the orbital moments that spin–orbit coupling brings. The real moments on protactinium, and their order, may be quite different, or they may vanish.", "The magnetic order is undecided, since the lowest states are too close to rank with confidence.", "The ground state's Fermi level lies about 0.3 eV above a gap of about 0.9 eV, with 2 electrons between them for every 24 atoms. r²SCAN puts the filled 5f levels of protactinium too high and the empty ones too low, which can close a gap, and then makes its magnetic order unreliable.", "Spin–orbit coupling takes the ground state's density of states at the Fermi level from 0.22 to 0.51 per eV per atom. So large a change may come from a sharp peak, and is then unreliable."]}, "run_times": {"this_property": ["r²SCAN+rVV10 single point with electric field gradients, 2 runs (24 atoms, spin-polarised): 3.1 min (180 k-points) and 11 min (378 k-points) on 16 vCPUs (Intel Xeon).", "r²SCAN+rVV10 single point (24 atoms, 240 k-points, spin-polarised): 5.6 min on 16 vCPUs (Intel Xeon).", "Together these used 5.3 vCPU-hours."]}}